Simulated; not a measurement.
{"formula": "CaSn2O4", "space_group": "Imma", "property": "spin–orbit splittings at the band edges", "method": {"name": "r²SCAN with spin–orbit coupling", "program": "dft", "known_error": "In our tests on 11 semiconductors with no atom heavier than tellurium, r²SCAN's split-off energies were typically 5% under the measured ones (in Carrier and Wei, arXiv:cond-mat/0403409), while its gaps are usually too narrow, and its spin splittings have had only one test against measurement (Sakano et al., arXiv:1205.3005)."}, "notes": ["The bands, and so the gap, were made self-consistent with spin–orbit coupling, with no atom moved.", "The crystal has an inversion, which with time reversal keeps every level twofold, so no band's spins are split.", "Coordinates of k are in the reciprocal axes of the conventional cell.", "The remaining notes are on the crystal's structure and ground state.", "The gap in r²SCAN is typically 20 to 30% too narrow, by our tests."], "caution": "The crystal's structure or ground state is in some doubt; see the notes after the results.", "structure": {"cell": {"a": 6.241, "b": 7.549, "c": 9.138}, "sites": [["Ca", "4a", 0, 0, 0], ["Sn", "4c", 0.25, 0.25, 0.25], ["Sn", "4e", 0, 0.25, 0.6297], ["O", "8h", 0, 0.0687, 0.2475], ["O", "8i", 0.2452, 0.25, 0.0195]], "relaxed_in": "r²SCAN", "starting_structure": "a calculated one from the Alexandria database"}, "values": {"r²SCAN_gap_without_the_coupling_eV": 1.84, "r²SCAN_gap_with_the_coupling_eV": 1.83, "valence_top_at": "near k = (0, 0.6, 0)", "conduction_bottom_at": "Γ", "valence_spin_splitting_meV": 0, "valence_spin_splitting_coefficient_α_eV_Å": 0, "conduction_spin_splitting_meV": 0, "conduction_spin_splitting_coefficient_α_eV_Å": 0}, "ground_state": {"method": "r²SCAN", "program": "dft", "energy_above_hull_meV_per_atom": 119, "magnetic_order": "none"}, "notes_on_the_results": {"notes": ["Without the coupling, neither edge is a threefold level that lies clear of the other bands, so no split-off energy is given.", "The remaining notes are on the crystal's structure and ground state.", "Learned potentials relaxed some other structures of this formula and put them higher, and DFT didn't calculate them, so one may still be lower."]}, "run_times": {"this_property": ["r²SCAN+SOC single point with band energies (14 atoms, 45 k-points, with a search for the band edges over many further k-points): 14 s on 16 vCPUs (AMD EPYC)."]}}